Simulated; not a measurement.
{"series": "Knocking Hf, kicked with all its shared ligands, off a rearranged form of bare monoclinic HfO₂(001), along the normal, after a modification (6 in the cell, or 5.7 per nm²)", "what_changes": "the modifier, and with it the site", "about": "These values are gathered from the members' own records, and the series may have further members that aren't given here. A pair of members is compared in the methods that have both. The methods disagree on it if two put it in opposite orders, each by more than any stated margin, and it's otherwise too close to tell if one is within that margin. Signs are counted likewise. A percentage is null where the mean size is within the margin. Agreement between methods doesn't show that they're right.", "quantities": [{"quantity": "the least kick that takes it off, in eV", "methods_and_checks": ["Molecular dynamics in r²SCAN in VASP, on few k-points, with each threshold found to within 3%. Where surfaces are compared, each has one site, chosen for its few bonds to the host, and beside a foreign atom if any is. It needn't be the easiest site. A group's atoms all get the same velocity, and the threshold for a recoil of just one of them could be quite different. A sample was searched again in other functionals. Three thresholds in r²SCAN were checked against electron-beam damage. A threshold's largest part is the energy to free an atom, which was checked by 24 elements' cohesive energies, without zero-point or spin–orbit terms. In r²SCAN those are a mean of 0.36 eV (6%) off, and the differences between elements 0.51 eV (25%), of which 94% have the right sign. The three thresholds meet the marks that were set beforehand, and those differences miss theirs, of 20%. Neither check has a surface of this sort, so it's unchecked."], "members": [{"member": "O replaced by 2 Br: HfBr₃ from atom 84, with 4 bonds to Br, Hf and O", "note": "Hf₂Br₅O₂ leaves. Its own record lists doubts.", "r²SCAN": 16.5}, {"member": "O replaced by 2 Cl: HfCl₄ from atom 85, with 3 bonds to Hf and O", "note": "Its own record lists doubts.", "r²SCAN": 3.38}, {"member": "O replaced by 2 F: HfF₄ from atom 86, with 6 bonds to Hf and O", "note": "Its own record lists doubts.", "r²SCAN": 11.4}, {"member": "added HCl: HfCl₂ from atom 79, with 6 bonds to Hf and O", "note": "HfCl₂(OH)₂ leaves. Its own record lists doubts.", "r²SCAN": 10.5}]}, {"quantity": "the frozen removal energy, in eV", "methods_and_checks": ["In VASP, on few k-points. The energy to take the kicked atoms far away with every atom frozen, theirs and the slab's, as single points on the r²SCAN structure. The slab and the free atoms are each neutral, and each the lowest that a few starting spins led to. The other methods start from r²SCAN's electronic states, and only rVV10 has long-range dispersion. Nothing relaxes, so it's more than a desorption energy. It can't be measured."], "members": [{"member": "O replaced by 2 Br: HfBr₃ from atom 84, with 4 bonds to Br, Hf and O", "note": "Its own record lists doubts.", "r²SCAN": 8.24, "r²SCAN+rVV10": 8.83, "PBEsol": 8.12, "RPBE": 6.47, "HSE06": 8.06}, {"member": "O replaced by 2 Cl: HfCl₄ from atom 85, with 3 bonds to Hf and O", "note": "Its own record lists doubts.", "r²SCAN": 4.13, "r²SCAN+rVV10": 4.81, "PBEsol": 3.91, "RPBE": 2.4, "HSE06": 3.76}, {"member": "O replaced by 2 F: HfF₄ from atom 86, with 6 bonds to Hf and O", "note": "Its own record lists doubts.", "r²SCAN": 10.67, "r²SCAN+rVV10": 11.26, "PBEsol": 9.97, "RPBE": 7.81, "HSE06": 10.28}, {"member": "added HCl: HfCl₂ from atom 79, with 6 bonds to Hf and O", "note": "Its own record lists doubts.", "r²SCAN": 17.3, "r²SCAN+rVV10": 17.94, "PBEsol": 16.95, "RPBE": 14.14, "HSE06": 17.42}], "agreement": {"margin": 0.1, "all methods": {"on_each_member's_sign": {"agree": 4, "disagree": 0}, "on_each_pair's_order": {"agree": 6, "disagree": 0}}, "r²SCAN+rVV10 against r²SCAN": {"on_each_member's_sign": {"agree": 4, "disagree": 0}, "on_each_pair's_order": {"agree": 6, "disagree": 0}, "mean_difference": 0.625, "mean_absolute_difference_as_percent_of_the_mean_size": 6.2, "mean_absolute_difference_in_changes_between_members_as_percent_of_their_mean_size": 0.8}, "PBEsol against r²SCAN": {"on_each_member's_sign": {"agree": 4, "disagree": 0}, "on_each_pair's_order": {"agree": 6, "disagree": 0}, "mean_difference": -0.348, "mean_absolute_difference_as_percent_of_the_mean_size": 3.4, "mean_absolute_difference_in_changes_between_members_as_percent_of_their_mean_size": 4.5}, "RPBE against r²SCAN": {"on_each_member's_sign": {"agree": 4, "disagree": 0}, "on_each_pair's_order": {"agree": 6, "disagree": 0}, "mean_difference": -2.38, "mean_absolute_difference_as_percent_of_the_mean_size": 23.6, "mean_absolute_difference_in_changes_between_members_as_percent_of_their_mean_size": 12.8}, "HSE06 against r²SCAN": {"on_each_member's_sign": {"agree": 4, "disagree": 0}, "on_each_pair's_order": {"agree": 6, "disagree": 0}, "mean_difference": -0.205, "mean_absolute_difference_as_percent_of_the_mean_size": 2.6, "mean_absolute_difference_in_changes_between_members_as_percent_of_their_mean_size": 4.1}}}]}